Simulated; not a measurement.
{"subject": "Diffusion of one Zn adatom at a close-packed step of Rh(100)", "series": ["Adatoms at a close-packed step of Rh(100), in which the adatom changes", "Zn adatoms at a close-packed step of metals' fcc (100) faces, in which the substrate's metal changes"], "substrate": "The cell has Rh₈₀ and one adatom, in 10.69 × 12.25 Å at 84°, and is 23.4 Å high. It was cut from the fcc crystal (a = 3.780 Å in PBEsol), with close-packed rows along x, and its lowest 40 atoms are held. The slab is the vicinal (9 1 1) face, whose straight steps have no kinks and lie only four or five rows apart. The clean slab was relaxed in each semilocal method, also from one random shake, which found nothing lower by over 0.02 eV. No other reconstruction was tried, whatever the real face does.", "method": {"PBEsol": "Plane-wave PAW in the DFT code, with a cutoff of 420 eV (the middle of a smooth one), 3 × 3 k-points centred on Γ, Gaussian smearing of 0.15 eV extrapolated to zero, and a dipole correction. Sites and saddles were run without spin, unless a test of each found a lower magnetic state. Each site and saddle is converged to 0.03 eV/Å on DFT's own forces, and each saddle's DFT curvature along its path is negative or nearly zero, unless a doubt says otherwise. Forces had an SCF tolerance of 1e-6 eV an atom, which is looser than the default. Each energy had the default, and the program's search for lower electronic states. In a magnetic slab that search keeps the order of the slab's moments.", "r²SCAN+rVV10": "Converged in the same way at its own lattice constant (+0.2%), with a cutoff of 450 eV. Its points began at PBEsol's, and it had no search of its own for other sites or paths.", "RPBE": "Converged in the same way at its own lattice constant (+1.9%), with a cutoff of 420 eV. Its points began at PBEsol's, and it had no search of its own for other sites or paths.", "search": "The learned potential PET-MAD-S v1.6.0 and then PET-OMAD-S v1.0.0, corrected to this case's 32 PBEsol points, proposed the structures. From 23 unlike places it found 4 sites and traced 6 paths between sites, and 1 exchange with one surface atom, of which DFT followed the lowest if it came within about 0.6 eV of the hops. Every energy here is DFT's, but which sites a saddle joins, and the stability of each point in other directions, rest on that corrected potential.", "left_out": "The energies have no zero-point or thermal part, and no spin–orbit coupling. The cell is neutral, and the surface has no defects but those named."}, "known_errors": ["Against 5 measured barriers along steps, r²SCAN+rVV10's median error is 35% (0.27 eV), and against 10 measured Ehrlich–Schwoebel barriers it is 0.15 eV (120% of their mean size), with 0.68 eV the worst. PBEsol's are 39% and 136%, and RPBE's 30% and 98%. Always guessing the median measured value would err by 18% and 0.05 eV (44%), so both miss our marks. It was noticed afterwards that one measured descent probably counts from a trap at the step's brink. Counted so, r²SCAN+rVV10's median error falls to 0.10 eV (85%), which still misses. Real steps have kinks, at which descent can be easier. On flat faces, mostly of metals, r²SCAN+rVV10's barriers have a median error of 26% against 87 measurements, which misses our mark of 20%.", "Against 26 measured adsorption energies of metal atoms, nearly all on metals, r²SCAN+rVV10's median error is 26% (0.53 eV; always guessing the measured median gives 15%), and it binds too strongly in 21. That misses our mark of 10%.", "A harder search from other starts, begun on another potential, was made for 7 random cases of this sort (1 slower one had not ended, and may do worse). It changed none of 27 barriers by over 0.03 eV, and 1 more had a value in only one of the searches. Rearranged structures are only met by chance, and it met one over 0.1 eV below the usual search's lowest in none of those cases.", "In 4 random cases at steps, one more layer with a finer k-mesh and more vacuum changed barriers by a mean of 0.02 eV (4% of their mean size) and at most 0.05 eV, and adsorption energies by a mean of 0.01 eV (1% or less of their mean size) and at most 0.01 eV. It changed one case's Ehrlich–Schwoebel barriers by more, from +0.09 to -0.06 eV by a hop, and from -0.07 to -0.16 by exchange. Wider terraces weren't tried. "], "meanings": "An adsorption energy is from the clean slab and the free atom, and is negative where the atom binds. The terrace's hop runs along the step, between the first and second rows behind the edge's own. A barrier for descending counts from the lowest site at the brink, or from the terrace's if the brink has none. An Ehrlich–Schwoebel barrier is the descent's saddle less that of the terrace's hop. In an exchange the adatom takes the place of an atom of the edge, and pushes it out to the step's foot. Exchange on the terrace and along the foot isn't covered, though on some (100) faces it is the terrace's easier move.", "doubts": ["Some of these results are doubtful; see the notes after them."], "energies_eV": {"barrier for hopping on the terrace": {"PBEsol": 0.667, "r²SCAN+rVV10": 0.68, "RPBE": 0.519}, "barrier for hopping along the step's foot": {"PBEsol": 0.497, "r²SCAN+rVV10": 0.512, "RPBE": 0.404}, "barrier for descending by a hop": {"PBEsol": 0.875, "r²SCAN+rVV10": 0.913, "RPBE": 0.659}, "Ehrlich–Schwoebel barrier, by a hop": {"PBEsol": 0.268, "r²SCAN+rVV10": 0.314, "RPBE": 0.191}, "barrier for descending by exchange": {"PBEsol": 1.476, "r²SCAN+rVV10": 1.343, "RPBE": 1.24}, "Ehrlich–Schwoebel barrier, by exchange": {"PBEsol": 0.869, "r²SCAN+rVV10": 0.744, "RPBE": 0.772}, "energy at the step's foot, from the terrace": {"PBEsol": -0.329, "r²SCAN+rVV10": -0.328, "RPBE": -0.249}, "adsorption energy at the step's foot": {"PBEsol": -2.924, "r²SCAN+rVV10": -3.056, "RPBE": -1.976}}, "agreement_between_methods": ["The barrier for hopping along the step's foot spans 0.108 eV among these 3 methods, or 23% of their mean size.", "The adsorption energy at the step's foot spans 1.080 eV among these 3 methods, or 41% of their mean size.", "Of descent by a hop and descent by exchange, descent by a hop is lower in PBEsol, r²SCAN+rVV10 and RPBE.", "They agree on the sign of each energy that more than one of them gives."], "rates_per_second": {"about": "At 25, 100, 250 and 400 °C, for crossing one copy of that saddle from the site that its barrier counts from, by transition-state theory with no tunnelling or recrossing. Every method takes PBEsol's prefactors, which treat the adatom alone, on a held slab, as a quantum harmonic oscillator. The prefactors haven't been checked against measurements, and an error of 0.1 eV in a barrier changes a rate 49-fold at 25 °C and 5.6-fold at 400 °C.", "hopping on the terrace": {"prefactor": "4.2e12, 4.2e12, 4.2e12, 4.1e12 (from vibrations of 3.9, 3.9 and 5.3 THz at the site, and 3.4 and 5.6 THz across the saddle)", "PBEsol": "2.2e1, 4.1e3, 1.6e6, 4.2e7", "r²SCAN+rVV10": "1.3e1, 2.7e3, 1.2e6, 3.4e7", "RPBE": "7.1e3, 4.1e5, 4.2e7, 5.4e8", "fastest_over_slowest": "5.3e2, 1.5e2, 36, 16"}, "hopping along the step's foot": {"prefactor": "4.4e12, 4.4e12, 4.4e12, 4.4e12 (from vibrations of 3.5, 4.1 and 5.2 THz at the site, and 3.0 and 5.7 THz across the saddle)", "PBEsol": "1.8e4, 8.6e5, 7.2e7, 8.3e8", "r²SCAN+rVV10": "9.8e3, 5.4e5, 5.1e7, 6.4e8", "RPBE": "6.6e5, 1.5e7, 5.6e8, 4.1e9", "fastest_over_slowest": "67, 29, 11, 6.4"}, "descending by a hop": {"prefactor": "4.9e12, 4.8e12, 4.8e12, 4.8e12 (from vibrations of 3.8, 3.8 and 5.2 THz at the site, and 3.1 and 5.2 THz across the saddle)", "PBEsol": "7.9e-3, 7.4e0, 1.8e4, 1.3e6", "r²SCAN+rVV10": "1.8e-3, 2.3e0, 7.7e3, 7.0e5", "RPBE": "3.5e1, 6.1e3, 2.2e6, 5.6e7", "fastest_over_slowest": "2.0e4, 2.7e3, 2.8e2, 80"}, "descending by exchange": {"prefactor": "4.2e12, 4.2e12, 4.2e12, 4.1e12 (assumed to be that for hopping on the terrace, so these rates may be tenfold off or more)", "PBEsol": "4.7e-13, 4.9e-8, 2.5e-2, 3.7e1", "r²SCAN+rVV10": "8.4e-11, 3.0e-6, 4.8e-1, 3.7e2", "RPBE": "4.6e-9, 7.5e-5, 4.7e0, 2.2e3", "fastest_over_slowest": "9.8e3, 1.5e3, 1.9e2, 58"}}, "sites_and_saddles_in_PBEsol": {"terrace site": {"nearest_neighbours_A": "4 Rh at 2.52", "distance_beyond_the_edge's_row_A": -3.95, "height_over_the_edge's_row_A": 1.7, "most_displaced_atom_of_the_slab": "Rh, by 0.05 Å", "adatom's_Bader_charge_e": 0.32, "adatom's_Hirshfeld_moment_muB": 0.0, "change_in_the_work_function_eV": -0.2, "atoms_around_the_adatom_A": "Zn 0.00 0.00 0.00; Rh -1.36 -1.11 -1.81; Rh 1.36 -1.11 -1.81; Rh -1.36 1.59 -1.41; Rh 1.37 1.59 -1.41; Rh 0.00 0.49 -3.40"}, "saddle on the terrace": {"energy_over_the_terrace_site_eV": 0.667, "nearest_neighbours_A": "2 Rh at 2.43", "distance_beyond_the_edge's_row_A": -3.94, "height_over_the_edge's_row_A": 2.05, "most_displaced_atom_of_the_slab": "Rh, by 0.05 Å", "adatom's_Bader_charge_e": 0.31, "adatom's_Hirshfeld_moment_muB": 0.0, "change_in_the_work_function_eV": -0.34, "adatom's_rough_share_of_the_motion_along_the_path": 0.98, "atoms_around_the_adatom_A": "Zn 0.00 0.00 0.00; Rh 0.00 -1.08 -2.17; Rh 0.00 1.66 -1.77; Rh -2.67 -1.03 -2.15; Rh 2.68 -1.03 -2.15; Rh -2.68 1.60 -1.76; Rh 2.68 1.60 -1.76; Rh -1.34 0.54 -3.75; Rh 1.34 0.54 -3.75"}, "site at the brink": {"energy_over_the_terrace_site_eV": 0.059, "nearest_neighbours_A": "2 Rh at 2.52, 2 Rh at 2.53", "distance_beyond_the_edge's_row_A": -1.28, "height_over_the_edge's_row_A": 1.68, "most_displaced_atom_of_the_slab": "Rh, by 0.05 Å", "adatom's_Bader_charge_e": 0.3, "adatom's_Hirshfeld_moment_muB": 0.0, "change_in_the_work_function_eV": -0.2, "atoms_around_the_adatom_A": "Zn 0.00 0.00 0.00; Rh -1.37 -1.11 -1.81; Rh 1.37 -1.11 -1.81; Rh -1.36 1.56 -1.45; Rh 1.36 1.56 -1.46; Rh 0.00 0.50 -3.40"}, "saddle of the descent by a hop": {"energy_over_the_terrace_site_eV": 0.935, "nearest_neighbours_A": "2 Rh at 2.45", "distance_beyond_the_edge's_row_A": 1.0, "height_over_the_edge's_row_A": 1.78, "most_displaced_atom_of_the_slab": "Rh, by 0.04 Å", "adatom's_Bader_charge_e": 0.28, "adatom's_Hirshfeld_moment_muB": 0.0, "change_in_the_work_function_eV": -0.33, "adatom's_rough_share_of_the_motion_along_the_path": 1.0, "atoms_around_the_adatom_A": "Zn 0.00 0.00 0.00; Rh -1.38 -0.70 -1.91; Rh 1.38 -0.70 -1.91; Rh 0.00 0.94 -3.37; Rh 0.00 -1.74 -3.87; Rh 1.34 -3.33 -2.27; Rh -1.34 -3.33 -2.27"}, "saddle of the descent by exchange": {"energy_over_the_terrace_site_eV": 1.535, "nearest_neighbours_A": "1 Rh at 2.39, 1 Rh at 2.43, 1 Rh at 2.47, 1 Rh at 2.83", "distance_beyond_the_edge's_row_A": -0.8, "height_over_the_edge's_row_A": 1.13, "most_displaced_atom_of_the_slab": "Rh, by 1.36 Å, with its neighbours 1 Zn at 2.43, 1 Rh at 2.45, 1 Rh at 2.48, 1 Rh at 2.80 Å", "adatom's_Bader_charge_e": 0.31, "adatom's_Hirshfeld_moment_muB": 0.0, "change_in_the_work_function_eV": -0.15, "adatom's_rough_share_of_the_motion_along_the_path": 0.51, "atoms_around_the_adatom_A": "Zn 0.00 0.00 0.00; Rh -0.80 -1.80 -1.35; Rh -0.79 2.24 -0.51; Rh 2.00 1.08 -0.97; Rh 1.92 -1.62 -1.31; Rh 0.58 -0.05 -2.89; Rh -2.05 -0.06 -2.93; Rh -3.28 1.03 -0.97; Rh 0.63 2.63 -2.51; Rh -3.41 -1.64 -1.35"}, "site at the step's foot": {"energy_over_the_terrace_site_eV": -0.329, "nearest_neighbours_A": "1 Rh at 2.53, 1 Rh at 2.54, 2 Rh at 2.58, 1 Rh at 2.67", "distance_beyond_the_edge's_row_A": 2.69, "height_over_the_edge's_row_A": -0.06, "most_displaced_atom_of_the_slab": "Rh, by 0.05 Å", "adatom's_Bader_charge_e": 0.35, "adatom's_Hirshfeld_moment_muB": 0.0, "change_in_the_work_function_eV": -0.1, "atoms_around_the_adatom_A": "Zn 0.00 0.00 0.00; Rh -1.38 -1.03 -1.86; Rh 1.38 -1.03 -1.86; Rh -1.35 1.62 -1.49; Rh 1.35 1.62 -1.49; Rh 0.00 -2.65 -0.33; Rh 0.00 0.58 -3.51; Rh -2.68 -2.67 -0.35; Rh 2.68 -2.67 -0.35"}, "saddle along the step's foot": {"energy_over_the_terrace_site_eV": 0.168, "nearest_neighbours_A": "1 Rh at 2.41, 1 Rh at 2.59, 2 Rh at 2.76", "distance_beyond_the_edge's_row_A": 2.45, "height_over_the_edge's_row_A": 0.3, "most_displaced_atom_of_the_slab": "Rh, by 0.15 Å", "adatom's_Bader_charge_e": 0.34, "adatom's_Hirshfeld_moment_muB": 0.0, "change_in_the_work_function_eV": -0.13, "adatom's_rough_share_of_the_motion_along_the_path": 0.99, "atoms_around_the_adatom_A": "Zn 0.00 0.00 0.00; Rh 0.00 -0.76 -2.28; Rh 0.00 1.88 -1.79; Rh -1.32 -2.33 -0.64; Rh 1.33 -2.33 -0.64; Rh -2.68 -0.71 -2.14; Rh 2.69 -0.71 -2.14; Rh -2.67 1.89 -1.82; Rh 2.68 1.89 -1.82; Rh -1.34 0.87 -3.84; Rh 1.34 0.87 -3.83"}}, "clean_surface": {"work_function_eV": {"PBEsol": 5.1, "r²SCAN+rVV10": 5.05, "RPBE": 4.79}, "largest_Hirshfeld_moment_of_an_atom_muB": {"PBEsol": 0.0, "r²SCAN+rVV10": 0.63, "RPBE": 0.0}}, "free_atom": {"moment_muB": {"PBEsol": 0.0, "r²SCAN+rVV10": 0.0, "RPBE": 0.0}}, "notes_on_the_results": {"doubts": ["For the terrace site, saddle on the terrace, site at the brink, saddle of the descent by a hop, saddle of the descent by exchange, site at the step's foot, saddle along the step's foot and clean slab, the program warned in r²SCAN+rVV10 that it couldn't confirm the electronic state as the lowest.", "The clean slab is magnetic in r²SCAN+rVV10 (up to 0.63 μB on an atom), but not in PBEsol and RPBE. That magnetism may be an error of the functional, which its values then carry."]}, "run_times": ["r²SCAN+rVV10 relaxation of a bulk metal in the DFT code (1 atoms): 9 s on 8 vCPUs (AMD EPYC).", "r²SCAN+rVV10 relaxation of a clean slab (80 atoms): 2,379 s on 16 vCPUs (AMD EPYC).", "PBEsol relaxation of a bulk metal in the DFT code (1 atoms): 8 s on 8 vCPUs (AMD EPYC).", "PBEsol relaxation of a clean slab, 2 runs (80 atoms): 96 to 329 s each on 16 vCPUs (AMD EPYC).", "search for sites and paths on the learned potential PET-MAD-S v1.6.0 (81 atoms): 257 s on 8 vCPUs (Intel Xeon).", "PBEsol single points that steer the search in the DFT code, 5 runs (81 atoms): 11 to 17 s each on one H100.", "search for sites and paths on the learned potential PET-OMAD-S v1.0.0, corrected to the DFT points so far, 3 runs (81 atoms): 107 to 251 s each on 8 vCPUs (AMD EPYC, Intel Xeon).", "PBEsol points that settle a minimum, and its search for lower states, in the DFT code, 3 runs (81 atoms): 29 to 37 s each on one H100.", "PBEsol points that settle a saddle, and its search for lower states, in the DFT code, 4 runs (81 atoms): 34 to 52 s each on one H100.", "PBEsol single point of a clean slab, with the search for lower states, in the DFT code (80 atoms): 294 s on 16 vCPUs (AMD EPYC).", "PBEsol states of a free atom in the DFT code (1 atoms): 11 s on 8 vCPUs (AMD EPYC).", "PBEsol single points for the adatom's vibrations in the DFT code, 6 runs (81 atoms): 20 to 28 s each on one H100.", "r²SCAN+rVV10 single point of a clean slab, with the search for lower states, in the DFT code (80 atoms): 3,438 s on 16 vCPUs (AMD EPYC).", "r²SCAN+rVV10 states of a free atom in the DFT code (1 atoms): 23 s on 8 vCPUs (AMD EPYC).", "r²SCAN+rVV10 points that settle a minimum, and its search for lower states, in the DFT code, 3 runs (81 atoms): 71 to 174 s each on one H100.", "r²SCAN+rVV10 points that settle a saddle, and its search for lower states, in the DFT code, 4 runs (81 atoms): 88 to 201 s each on one H100.", "RPBE relaxation of a bulk metal in the DFT code (1 atoms): 8 s on 8 vCPUs (AMD EPYC).", "RPBE relaxation of a clean slab, 2 runs (80 atoms): 199 to 441 s each on 16 vCPUs (AMD EPYC).", "RPBE single point of a clean slab, with the search for lower states, in the DFT code (80 atoms): 369 s on 16 vCPUs (AMD EPYC).", "RPBE states of a free atom in the DFT code (1 atoms): 7 s on 8 vCPUs (AMD EPYC).", "RPBE points that settle a minimum, and its search for lower states, in the DFT code, 3 runs (81 atoms): 32 to 49 s each on one H100.", "RPBE points that settle a saddle, and its search for lower states, in the DFT code, 4 runs (81 atoms): 35 to 53 s each on one H100."]}